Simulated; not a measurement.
{"formula": "K2H7P3O9", "space_group": "P-1", "property": "Bader charges", "method": {"name": "r²SCAN, with Bader's analysis of the density", "program": "our DFT code", "known_error": "In our tests on over 100 crystals, our DFT code's and VASP's mean charges of an element differed by 0.01 e in the median, and by about 0.3 e at most, in perchlorates, where our DFT code's match a calculation with all the electrons."}, "notes": ["Sites are numbered by element in the order of the structure's list, and are given only where an element's atoms differ by 0.05 e or more.", "A Bader charge is not an oxidation state: in a salt it's usually smaller, and in an alloy it also counts how the atoms share the space.", "Our own script averages the atoms' charges, and gives any maximum of the density on a bond between two like atoms of a non-metal or metalloid to those atoms.", "The remaining notes are on the crystal's structure and ground state.", "The gap in r²SCAN is typically 20 to 30% too narrow, by our tests."], "values": {"mean_charges_e": {"K": 0.9, "H": 0.13, "P": 3.66, "O": -1.52}, "charges_of_unlike_sites_e": {"H1": -0.6, "H2": 0.67, "H3": 0.66, "H4": 0.67, "H5": -0.58, "H6": -0.58, "H7": 0.67, "O1": -1.54, "O2": -1.55, "O3": -1.47, "O4": -1.56, "O5": -1.57, "O6": -1.49, "O7": -1.53, "O8": -1.49, "O9": -1.48}, "mean_basin_volumes_Å3": {"K": 20.4, "H": 5.3, "P": 3.8, "O": 18.8}}, "structure": {"cell": {"a": 7.601, "b": 8.504, "c": 8.984, "alpha": 78.63, "beta": 67.39, "gamma": 87.57}, "sites": [["K", "2i", 0.0871, 0.0784, 0.152], ["K", "2i", 0.1842, 0.5972, 0.0971], ["H", "2i", 0.1549, 0.5885, 0.5035], ["H", "2i", 0.202, 0.2554, 0.6355], ["H", "2i", 0.2497, 0.9146, 0.4222], ["H", "2i", 0.3531, 0.2949, 0.2503], ["H", "2i", 0.4243, 0.5186, 0.6628], ["H", "2i", 0.4293, 0.9147, 0.6239], ["H", "2i", 0.4485, 0.8228, 0.2101], ["P", "2i", 0.0337, 0.7189, 0.5158], ["P", "2i", 0.3558, 0.3658, 0.7555], ["P", "2i", 0.4398, 0.8955, 0.7785], ["O", "2i", 0.0035, 0.2406, 0.6408], ["O", "2i", 0.1338, 0.3213, 0.3228], ["O", "2i", 0.1521, 0.8601, 0.5299], ["O", "2i", 0.178, 0.3747, 0.9013], ["O", "2i", 0.2465, 0.9078, 0.9072], ["O", "2i", 0.3362, 0.264, 0.6354], ["O", "2i", 0.401, 0.9895, 0.2388], ["O", "2i", 0.4711, 0.7038, 0.2026], ["O", "2i", 0.4933, 0.2825, 0.1878]], "relaxed_in": "r²SCAN", "starting_structure": "a measured one from the Crystallography Open Database"}, "ground_state": {"method": "r²SCAN", "program": "our DFT code", "energy_above_hull_meV_per_atom": 18, "magnetic_order": "none"}, "run_times": {"this_property": ["Our DFT code, r²SCAN single point with Bader charges (42 atoms, 80 k-points): 31 s on 16 vCPUs (AMD EPYC)."]}}